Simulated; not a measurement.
{"formula": "Ca5Ni15B4", "space_group": "P6_3/mmc", "property": "plasma frequency and Fermi velocity", "method": {"name": "r²SCAN", "program": "The DFT code and BoltzTraP2 26.3.1", "known_error": "In our tests on 28 metals, its plasma frequencies missed the measured ones by 13% in the median and were mostly too high, most of all in the magnets Fe and FeSn, at 1.7 and 2.6 times the measured."}, "notes": ["BoltzTraP2 interpolated the bands from 3848 irreducible k-points. The sums over the Fermi surface are at 300 K, without spin–orbit coupling. The plasma frequency is Drude's, unscreened. All electrons are taken to have one mean free path λ, which isn't calculated. Correlations that make electrons heavier are left out."], "structure": {"cell": {"a": 5.05, "c": 27.585}, "sites": [["Ca", "2c", "1/3", "2/3", 0.25], ["Ca", "4f", "1/3", "2/3", 0.0185], ["Ca", "4f", "1/3", "2/3", 0.1313], ["Ni", "2a", 0, 0, 0], ["Ni", "2b", 0, 0, 0.25], ["Ni", "2d", "1/3", "2/3", 0.75], ["Ni", "12k", 0.1639, 0.3278, 0.578], ["Ni", "12k", 0.1673, 0.3346, 0.6777], ["B", "4e", 0, 0, 0.1284], ["B", "4f", "1/3", "2/3", 0.6267]], "relaxed_in": "r²SCAN", "starting_structure": "a measured one from the Crystallography Open Database"}, "values": {"plasma_frequency_eV": 2.18, "rms_fermi_velocity_1e5_m_per_s": 2.39, "resistivity_times_mean_free_path_1e-16_ohm_m2": 27.2, "lowest_plasma_frequency_eV": 1.98, "highest_plasma_frequency_eV": 2.53, "resistivity_times_mean_free_path_along_best_axis_1e-16_ohm_m2": 21.7, "resistivity_times_mean_free_path_along_worst_axis_1e-16_ohm_m2": 31.2}, "ground_state": {"method": "r²SCAN", "program": "dft", "energy_above_hull_meV_per_atom": 0, "magnetic_order": "none"}, "notes_on_the_results": {"notes": ["The plasma frequency is 1.98 eV in the ab plane and 2.53 along c, with a root mean square of 2.18. On their own k-mesh, these sums have 0.40 states per eV and atom at the Fermi level.", "The resistivity times λ is 31.2 × 10⁻¹⁶ Ω m² in the ab plane and 21.7 along c, with a harmonic mean of 27.2."]}, "run_times": {"this_property": ["r²SCAN single point with band energies, 38 runs (48 atoms, 128 k-points): from 38 s (bands at 24 k-points) to 6.5 min (bands at 160 k-points) on 16 vCPUs, summing to 1.9 h.", "BoltzTraP2, band interpolation and Boltzmann transport, 6 runs (48 atoms): from 4 s (25 bands, 24 irreducible k-points) to 43 s (25 bands, 1,458 irreducible k-points) on 4 vCPUs (AMD EPYC), summing to 77 s.", "BoltzTraP2, band interpolation and Boltzmann transport (48 atoms, 25 bands, 3,848 irreducible k-points): 2.4 min on 32 vCPUs (AMD EPYC).", "Together these used 31 vCPU-hours."]}}